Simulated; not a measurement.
{"series": "recombinative desorption, as the reaction changes (crystal: Si; face: (111); cover of the other sites: H; site: two neighbouring top atoms; site's atoms: Si and Ge)", "what_changes": "the reaction", "about": "These values are gathered from the members' own records, and the series may have further members that aren't given here. A pair of members is compared in the methods that have both. The methods disagree on it if two put it in opposite orders, each by more than any stated margin, and it's otherwise too close to tell if one is within that margin. Signs are counted likewise. A percentage is null where the mean size is within the margin. Agreement between methods doesn't show that they're right.", "quantities": [{"quantity": "the barrier from the lowest earlier minimum on the surface to the saddle, in eV", "methods_and_checks": ["Plane-wave PAW DFT on slabs in the DFT code, with no zero-point terms. A learned potential proposed the structures, r²SCAN+rVV10 converged them, and any other method is a single point on those. This sort of step missed our check against measurements. Against 6 measured barriers to the desorption of H₂ from Si, Ge and diamond, and of HCl and HBr from Ge, with zero-point terms added and the lowest of our mechanisms for each, r²SCAN+rVV10 was off by 0.33 eV on average (15% of their mean size), and too high in 4. On the same structures the error was 0.34 eV (15%) in HSE06-D3(BJ), 0.43 eV (19%) in rev-vdW-DF2, 0.49 eV (21%) in RPBE. Of 8 differences over 0.3 eV between those cases, r²SCAN+rVV10 had the right sign in 8, and was off by 0.63 eV (39%) on average. Most of the references rest on desorption peaks with an assumed prefactor, and are uncertain by about 15%. The largest misses, on diamond, are each for one mechanism. RPBE has no dispersion term, so can put a state that dispersion binds, as it does a large adsorbed molecule, far too high. The methods' agreement is therefore also counted without it."], "members": [{"member": "Br* + H* → HBr(g), at two neighbouring top atoms (Si–Br and Ge–H)", "note": "Its own record lists a doubt. Its saddle is very loose, or another motion's.", "r²SCAN+rVV10": 2.7, "HSE06-D3(BJ)": 2.69, "rev-vdW-DF2": 2.38, "RPBE": 2.4}, {"member": "CH₃* + H* → CH₄(g), at two neighbouring top atoms (Si–CH₃ and Ge–H)", "note": "Its own record lists a doubt.", "r²SCAN+rVV10": 2.82, "HSE06-D3(BJ)": 2.87, "rev-vdW-DF2": 2.59, "RPBE": 2.65}, {"member": "Cl* + H* → HCl(g), at two neighbouring top atoms (Si–Cl and Ge–H)", "note": "Its own record lists a doubt. Its saddle is very loose, or another motion's.", "r²SCAN+rVV10": 2.7, "HSE06-D3(BJ)": 2.68, "rev-vdW-DF2": 2.39, "RPBE": 2.4}, {"member": "F* + H* → HF(g), at two neighbouring top atoms (Si–F and Ge–H)", "note": "No path was found."}, {"member": "H* + H* → H₂(g), at two neighbouring top atoms (Si–H and Ge–H)", "r²SCAN+rVV10": 2.14, "HSE06-D3(BJ)": 2.16, "rev-vdW-DF2": 1.88, "RPBE": 1.95}, {"member": "I* + H* → HI(g), at two neighbouring top atoms (Si–I and Ge–H)", "note": "The path rises with no saddle."}], "agreement": {"margin": 0.03, "all methods but RPBE": {"on_each_member's_sign": {"agree": 4, "disagree": 0}, "on_each_pair's_order": {"agree": 5, "disagree": 0, "too_close_to_tell": 1}}, "all methods": {"on_each_member's_sign": {"agree": 4, "disagree": 0}, "on_each_pair's_order": {"agree": 5, "disagree": 0, "too_close_to_tell": 1}}, "HSE06-D3(BJ) against r²SCAN+rVV10": {"on_each_member's_sign": {"agree": 4, "disagree": 0}, "on_each_pair's_order": {"agree": 5, "disagree": 0, "too_close_to_tell": 1}, "mean_difference": 0.01, "mean_absolute_difference_as_percent_of_the_mean_size": 1.0, "mean_absolute_difference_in_changes_between_members_as_percent_of_their_mean_size": 11.8}, "rev-vdW-DF2 against r²SCAN+rVV10": {"on_each_member's_sign": {"agree": 4, "disagree": 0}, "on_each_pair's_order": {"agree": 5, "disagree": 0, "too_close_to_tell": 1}, "mean_difference": -0.28, "mean_absolute_difference_as_percent_of_the_mean_size": 10.8, "mean_absolute_difference_in_changes_between_members_as_percent_of_their_mean_size": 15.7}, "RPBE against r²SCAN+rVV10": {"on_each_member's_sign": {"agree": 4, "disagree": 0}, "on_each_pair's_order": {"agree": 5, "disagree": 0, "too_close_to_tell": 1}, "mean_difference": -0.24, "mean_absolute_difference_as_percent_of_the_mean_size": 9.3, "mean_absolute_difference_in_changes_between_members_as_percent_of_their_mean_size": 24.5}}}, {"quantity": "the largest rise on the whole way from the reactants to the products, any desorption included, in eV", "methods_and_checks": ["Plane-wave PAW DFT on slabs in the DFT code, with no zero-point terms. A learned potential proposed the structures, r²SCAN+rVV10 converged them, and any other method is a single point on those. This sort of step missed our check against measurements. Against 6 measured barriers to the desorption of H₂ from Si, Ge and diamond, and of HCl and HBr from Ge, with zero-point terms added and the lowest of our mechanisms for each, r²SCAN+rVV10 was off by 0.33 eV on average (15% of their mean size), and too high in 4. On the same structures the error was 0.34 eV (15%) in HSE06-D3(BJ), 0.43 eV (19%) in rev-vdW-DF2, 0.49 eV (21%) in RPBE. Of 8 differences over 0.3 eV between those cases, r²SCAN+rVV10 had the right sign in 8, and was off by 0.63 eV (39%) on average. Most of the references rest on desorption peaks with an assumed prefactor, and are uncertain by about 15%. The largest misses, on diamond, are each for one mechanism. RPBE has no dispersion term, so can put a state that dispersion binds, as it does a large adsorbed molecule, far too high. The methods' agreement is therefore also counted without it."], "members": [{"member": "Br* + H* → HBr(g), at two neighbouring top atoms (Si–Br and Ge–H)", "note": "Its own record lists a doubt.", "r²SCAN+rVV10": 3.01, "HSE06-D3(BJ)": 3.06, "rev-vdW-DF2": 2.94, "RPBE": 2.5}, {"member": "CH₃* + H* → CH₄(g), at two neighbouring top atoms (Si–CH₃ and Ge–H)", "note": "Its own record lists a doubt.", "r²SCAN+rVV10": 2.82, "HSE06-D3(BJ)": 2.87, "rev-vdW-DF2": 2.59, "RPBE": 2.65}, {"member": "Cl* + H* → HCl(g), at two neighbouring top atoms (Si–Cl and Ge–H)", "note": "Its own record lists a doubt.", "r²SCAN+rVV10": 2.93, "HSE06-D3(BJ)": 2.92, "rev-vdW-DF2": 2.86, "RPBE": 2.45}, {"member": "F* + H* → HF(g), at two neighbouring top atoms (Si–F and Ge–H)", "note": "No path was found."}, {"member": "H* + H* → H₂(g), at two neighbouring top atoms (Si–H and Ge–H)", "r²SCAN+rVV10": 2.14, "HSE06-D3(BJ)": 2.16, "rev-vdW-DF2": 1.97, "RPBE": 1.95}, {"member": "I* + H* → HI(g), at two neighbouring top atoms (Si–I and Ge–H)", "note": "No saddle was found.", "r²SCAN+rVV10": 3.05, "HSE06-D3(BJ)": 3.18, "rev-vdW-DF2": 2.97, "RPBE": 2.48}], "agreement": {"margin": 0.03, "all methods but RPBE": {"on_each_member's_sign": {"agree": 5, "disagree": 0}, "on_each_pair's_order": {"agree": 9, "disagree": 0, "too_close_to_tell": 1}}, "all methods": {"on_each_member's_sign": {"agree": 5, "disagree": 0}, "on_each_pair's_order": {"agree": 5, "disagree": 3, "too_close_to_tell": 2}}, "HSE06-D3(BJ) against r²SCAN+rVV10": {"on_each_member's_sign": {"agree": 5, "disagree": 0}, "on_each_pair's_order": {"agree": 10, "disagree": 0}, "mean_difference": 0.048, "mean_absolute_difference_as_percent_of_the_mean_size": 1.9, "mean_absolute_difference_in_changes_between_members_as_percent_of_their_mean_size": 15.4}, "rev-vdW-DF2 against r²SCAN+rVV10": {"on_each_member's_sign": {"agree": 5, "disagree": 0}, "on_each_pair's_order": {"agree": 9, "disagree": 0, "too_close_to_tell": 1}, "mean_difference": -0.124, "mean_absolute_difference_as_percent_of_the_mean_size": 4.4, "mean_absolute_difference_in_changes_between_members_as_percent_of_their_mean_size": 20.9}, "RPBE against r²SCAN+rVV10": {"on_each_member's_sign": {"agree": 5, "disagree": 0}, "on_each_pair's_order": {"agree": 5, "disagree": 3, "too_close_to_tell": 2}, "mean_difference": -0.384, "mean_absolute_difference_as_percent_of_the_mean_size": 13.8, "mean_absolute_difference_in_changes_between_members_as_percent_of_their_mean_size": 55.7}}}, {"quantity": "the reaction energy, in eV", "methods_and_checks": ["Plane-wave PAW DFT on slabs in the DFT code, with no zero-point terms. A learned potential proposed the structures, r²SCAN+rVV10 converged them, and any other method is a single point on those. This sort of step missed our check against measurements. Against 6 measured barriers to the desorption of H₂ from Si, Ge and diamond, and of HCl and HBr from Ge, with zero-point terms added and the lowest of our mechanisms for each, r²SCAN+rVV10 was off by 0.33 eV on average (15% of their mean size), and too high in 4. On the same structures the error was 0.34 eV (15%) in HSE06-D3(BJ), 0.43 eV (19%) in rev-vdW-DF2, 0.49 eV (21%) in RPBE. Of 8 differences over 0.3 eV between those cases, r²SCAN+rVV10 had the right sign in 8, and was off by 0.63 eV (39%) on average. Most of the references rest on desorption peaks with an assumed prefactor, and are uncertain by about 15%. The largest misses, on diamond, are each for one mechanism. RPBE has no dispersion term, so can put a state that dispersion binds, as it does a large adsorbed molecule, far too high. The methods' agreement is therefore also counted without it."], "members": [{"member": "Br* + H* → HBr(g), at two neighbouring top atoms (Si–Br and Ge–H)", "note": "Its own record lists a doubt.", "r²SCAN+rVV10": 3.01, "HSE06-D3(BJ)": 3.06, "rev-vdW-DF2": 2.94, "RPBE": 2.5}, {"member": "CH₃* + H* → CH₄(g), at two neighbouring top atoms (Si–CH₃ and Ge–H)", "note": "Its own record lists a doubt.", "r²SCAN+rVV10": 1.84, "HSE06-D3(BJ)": 1.87, "rev-vdW-DF2": 1.81, "RPBE": 1.39}, {"member": "Cl* + H* → HCl(g), at two neighbouring top atoms (Si–Cl and Ge–H)", "note": "Its own record lists a doubt.", "r²SCAN+rVV10": 2.93, "HSE06-D3(BJ)": 2.92, "rev-vdW-DF2": 2.86, "RPBE": 2.45}, {"member": "F* + H* → HF(g), at two neighbouring top atoms (Si–F and Ge–H)", "note": "Its own record lists a doubt.", "r²SCAN+rVV10": 3.07, "HSE06-D3(BJ)": 2.91, "rev-vdW-DF2": 2.96, "RPBE": 2.65}, {"member": "H* + H* → H₂(g), at two neighbouring top atoms (Si–H and Ge–H)", "r²SCAN+rVV10": 2.04, "HSE06-D3(BJ)": 2.07, "rev-vdW-DF2": 1.97, "RPBE": 1.8}, {"member": "I* + H* → HI(g), at two neighbouring top atoms (Si–I and Ge–H)", "r²SCAN+rVV10": 3.05, "HSE06-D3(BJ)": 3.18, "rev-vdW-DF2": 2.97, "RPBE": 2.48}], "agreement": {"margin": 0.03, "all methods but RPBE": {"on_each_member's_sign": {"agree": 6, "disagree": 0}, "on_each_pair's_order": {"agree": 11, "disagree": 1, "too_close_to_tell": 3}}, "all methods": {"on_each_member's_sign": {"agree": 6, "disagree": 0}, "on_each_pair's_order": {"agree": 10, "disagree": 2, "too_close_to_tell": 3}}, "HSE06-D3(BJ) against r²SCAN+rVV10": {"on_each_member's_sign": {"agree": 6, "disagree": 0}, "on_each_pair's_order": {"agree": 12, "disagree": 1, "too_close_to_tell": 2}, "mean_difference": 0.0117, "mean_absolute_difference_as_percent_of_the_mean_size": 2.6, "mean_absolute_difference_in_changes_between_members_as_percent_of_their_mean_size": 17.6}, "rev-vdW-DF2 against r²SCAN+rVV10": {"on_each_member's_sign": {"agree": 6, "disagree": 0}, "on_each_pair's_order": {"agree": 12, "disagree": 0, "too_close_to_tell": 3}, "mean_difference": -0.0717, "mean_absolute_difference_as_percent_of_the_mean_size": 2.7, "mean_absolute_difference_in_changes_between_members_as_percent_of_their_mean_size": 4.6}, "RPBE against r²SCAN+rVV10": {"on_each_member's_sign": {"agree": 6, "disagree": 0}, "on_each_pair's_order": {"agree": 12, "disagree": 0, "too_close_to_tell": 3}, "mean_difference": -0.445, "mean_absolute_difference_as_percent_of_the_mean_size": 16.8, "mean_absolute_difference_in_changes_between_members_as_percent_of_their_mean_size": 21.1}}}]}